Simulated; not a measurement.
{"material": "amorphous La₀.₆Ta₀.₄O₁.₁₆N₀.₅ on 4H-SiC", "family": "amorphous insulators on GaN and silicon carbide", "design": {"channel": "4H-SiC", "host": "La", "guest": "Ta", "share": 0.4, "nitrogen": 0.3}, "what": "one periodic stack of amorphous La₀.₆Ta₀.₄O₁.₁₆N₀.₅ and 4H-SiC(0001), with two interfaces", "formula": "La21Ta14C120H24N21O47Si120", "method": "Quenched from the melt with the learned potential PET-MAD, and partly relaxed in r²SCAN with the channel's inner planes held. The barriers use this stack's line-up, HSE06 edges for the channel, and dielectric-dependent PBE0 edges for the vibrating glass. The channel is two mirrored halves, whose backs are capped with hydrogen and face each other across a gap.", "check_against_measurements": {"summary": "Barriers for holes were compared with 18 photoemission values from three groups, mostly of simple oxides on GaN. A change of insulator within one group's values was 0.63 eV off, against 1.03 eV for predicting no change, but among the metal oxides alone it was hardly better than predicting no change. Barriers for electrons failed the same check (1.6 eV off, no better than no change), and oxynitrides, the interface's own dipole and the other properties are unchecked.", "properties": {"barrier for holes": {"bar": "missed, with an error in a change of 0.63 eV, where 0.5 was allowed and predicting no change gives 1.03", "least_change_taken_as_resolved": "0.65 eV"}}, "failed": {"barrier for electrons": "an error in a change of 1.63 eV, against a bar of 0.50 and 1.60 for predicting no change"}}, "known_limit": "Against 12 measured cases on GaN and SiC, ten of this method's conduction edges were within about 0.8 eV, as often high as low. MgO's was about 3 eV too low, and that of an oxide of Al and Ti 1.5 eV too high. So a change in the barrier for electrons between insulators was no better than predicting none.", "caveats": ["By our own rule, a cell is partly crystallised if its cations' strongest Bragg peak is over half a perfect crystal's. Glassy ones have 0.15 to 0.4 of it, and some lie between.", "The hybrid's gaps of these glasses can miss those of real films by about 2 eV either way. Silica's is 9.9 eV against a measured 8.9 (Afanas'ev and Stesmans, 2000), and MgO's barriers on GaN are 2.3 eV for holes and 0.1 for electrons, against a measured 1.2 and 2.8 (Supardan and colleagues, 2019)."], "quench_ps": 13.8, "partly_crystallised": false, "strongest_bragg_peak_of_the_cations": 0.25, "barriers_ev": {"electrons": 0.028, "holes": 0.969}, "r2scan_gap_at_one_k_point_ev": 1.447, "largest_force_left_ev_angstrom": 0.079, "structure_from_learned_potential": {"lattice_angstrom": [[9.228, 5.328, 0.0], [-9.228, 5.328, 0.0], [0.0, 0.0, 46.374]], "sites_fractional": [["Si", 0.9997, 0.5067, 0.5907], ["Si", 0.1681, 0.835, 0.59], ["Si", 0.9983, 0.9964, 0.5933], ["Si", 0.1656, 0.336, 0.5955], ["Si", 0.3301, 0.6718, 0.589], ["Si", 0.3356, 0.1707, 0.593], ["Si", 0.5023, 0.4993, 0.5863], ["Si", 0.6604, 0.8264, 0.5915], ["Si", 0.5021, 0.0025, 0.5917], ["Si", 0.6731, 0.3361, 0.591], ["Si", 0.8265, 0.6621, 0.5903], ["Si", 0.8326, 0.1644, 0.5915], ["C", 0.1656, 0.6691, 0.5759], ["C", 0.3349, 0.0024, 0.5779], ["C", 0.1646, 0.1679, 0.5793], ["C", 0.3319, 0.5017, 0.5784], ["C", 0.4998, 0.8354, 0.577], ["C", 0.5032, 0.3328, 0.5769], ["C", 0.666, 0.6675, 0.5756], ["C", 0.8309, 0.9957, 0.5786], ["C", 0.6673, 0.1665, 0.5776], ["C", 0.8332, 0.5014, 0.5762], ["C", 0.9984, 0.8313, 0.5782], ["C", 1.0, 0.3356, 0.5789], ["Si", 0.1662, 0.6672, 0.5359], ["Si", 0.3337, 0.0007, 0.5371], ["Si", 0.1657, 0.1669, 0.5381], ["Si", 0.3327, 0.4995, 0.5368], ["Si", 0.5003, 0.8343, 0.5365], ["Si", 0.5006, 0.333, 0.5364], ["Si", 0.6667, 0.667, 0.5357], ["Si", 0.8332, 0.9993, 0.5374], ["Si", 0.6666, 0.1664, 0.5369], ["Si", 0.8333, 0.5, 0.5363], ["Si", 0.9999, 0.8334, 0.5371], ["Si", 0.0002, 0.3334, 0.5376], ["C", 0.1667, 0.5, 0.5232], ["C", 0.3333, 0.8333, 0.5232], ["C", 0.1667, 1.0, 0.5232], ["C", 0.3333, 0.3333, 0.5232], ["C", 0.5, 0.6667, 0.5232], ["C", 0.5, 0.1667, 0.5232], ["C", 0.6667, 0.5, 0.5232], ["C", 0.8333, 0.8333, 0.5232], ["C", 0.6667, 1.0, 0.5232], ["C", 0.8333, 0.3333, 0.5232], ["C", 0.0, 0.6667, 0.5232], ["C", 0.0, 0.1667, 0.5232], ["Si", 0.1667, 0.5, 0.4824], ["Si", 0.3333, 0.8333, 0.4824], ["Si", 0.1667, 1.0, 0.4824], ["Si", 0.3333, 0.3333, 0.4824], ["Si", 0.5, 0.6667, 0.4824], ["Si", 0.5, 0.1667, 0.4824], ["Si", 0.6667, 0.5, 0.4824], ["Si", 0.8333, 0.8333, 0.4824], ["Si", 0.6667, 1.0, 0.4824], ["Si", 0.8333, 0.3333, 0.4824], ["Si", 0.0, 0.6667, 0.4824], ["Si", 0.0, 0.1667, 0.4824], ["C", 0.1667, 0.6667, 0.4688], ["C", 0.3333, 0.0, 0.4688], ["C", 0.1667, 0.1667, 0.4688], ["C", 0.3333, 0.5, 0.4688], ["C", 0.5, 0.8333, 0.4688], ["C", 0.5, 0.3333, 0.4688], ["C", 0.6667, 0.6667, 0.4688], ["C", 0.8333, 0.0, 0.4688], ["C", 0.6667, 0.1667, 0.4688], ["C", 0.8333, 0.5, 0.4688], ["C", 0.0, 0.8333, 0.4688], ["C", 0.0, 0.3333, 0.4688], ["Si", 0.1667, 0.6667, 0.428], ["Si", 0.3333, 0.0, 0.428], ["Si", 0.1667, 0.1667, 0.428], ["Si", 0.3333, 0.5, 0.428], ["Si", 0.5, 0.8333, 0.428], ["Si", 0.5, 0.3333, 0.428], ["Si", 0.6667, 0.6667, 0.428], ["Si", 0.8333, 0.0, 0.428], ["Si", 0.6667, 0.1667, 0.428], ["Si", 0.8333, 0.5, 0.428], ["Si", 0.0, 0.8333, 0.428], ["Si", 0.0, 0.3333, 0.428], ["C", 1.0, 0.5, 0.4146], ["C", 0.1667, 0.8333, 0.4146], ["C", 0.0, 0.0, 0.4146], ["C", 0.1667, 0.3333, 0.4146], ["C", 0.3333, 0.6667, 0.4146], ["C", 0.3333, 0.1667, 0.4146], ["C", 0.5, 0.5, 0.4146], ["C", 0.6667, 0.8333, 0.4146], ["C", 0.5, 1.0, 0.4146], ["C", 0.6667, 0.3333, 0.4146], ["C", 0.8333, 0.6667, 0.4146], ["C", 0.8333, 0.1667, 0.4146], ["Si", 1.0, 0.5, 0.3738], ["Si", 0.1667, 0.8333, 0.3738], ["Si", 0.0, 0.0, 0.3738], ["Si", 0.1667, 0.3333, 0.3738], ["Si", 0.3333, 0.6667, 0.3738], ["Si", 0.3333, 0.1667, 0.3738], ["Si", 0.5, 0.5, 0.3738], ["Si", 0.6667, 0.8333, 0.3738], ["Si", 0.5, 1.0, 0.3738], ["Si", 0.6667, 0.3333, 0.3738], ["Si", 0.8333, 0.6667, 0.3738], ["Si", 0.8333, 0.1667, 0.3738], ["C", 0.1667, 0.6667, 0.3602], ["C", 0.3333, 0.0, 0.3602], ["C", 0.1667, 0.1667, 0.3602], ["C", 0.3333, 0.5, 0.3602], ["C", 0.5, 0.8333, 0.3602], ["C", 0.5, 0.3333, 0.3602], ["C", 0.6667, 0.6667, 0.3602], ["C", 0.8333, 0.0, 0.3602], ["C", 0.6667, 0.1667, 0.3602], ["C", 0.8333, 0.5, 0.3602], ["C", 0.0, 0.8333, 0.3602], ["C", 0.0, 0.3333, 0.3602], ["H", 0.1667, 0.6667, 0.3371], ["H", 0.3333, 0.0, 0.3371], ["H", 0.1667, 0.1667, 0.3371], ["H", 0.3333, 0.5, 0.3371], ["H", 0.5, 0.8333, 0.3371], ["H", 0.5, 0.3333, 0.3371], ["H", 0.6667, 0.6667, 0.3371], ["H", 0.8333, 0.0, 0.3371], ["H", 0.6667, 0.1667, 0.3371], ["H", 0.8333, 0.5, 0.3371], ["H", 0.0, 0.8333, 0.3371], ["H", 0.0, 0.3333, 0.3371], ["Si", 0.9991, 0.5024, 0.9995], ["Si", 0.1688, 0.8347, 0.002], ["Si", 0.0069, 0.0019, 0.0013], ["Si", 0.162, 0.3367, 0.0018], ["Si", 0.3356, 0.6702, 0.9994], ["Si", 0.3368, 0.1718, 0.0019], ["Si", 0.4985, 0.5021, 0.9998], ["Si", 0.6727, 0.8336, 0.9992], ["Si", 0.4999, 0.0056, 0.9974], ["Si", 0.6692, 0.3356, 0.0001], ["Si", 0.833, 0.6663, 0.9989], ["Si", 0.8324, 0.1625, 0.9997], ["C", 0.1685, 0.6671, 0.0137], ["C", 0.3353, 0.0026, 0.0139], ["C", 0.1685, 0.1703, 0.0143], ["C", 0.3332, 0.5033, 0.0136], ["C", 0.5043, 0.838, 0.0111], ["C", 0.5037, 0.338, 0.0139], ["C", 0.667, 0.6668, 0.0133], ["C", 0.8371, 0.9992, 0.0137], ["C", 0.6668, 0.1667, 0.0128], ["C", 0.8339, 0.502, 0.0133], ["C", 0.0002, 0.8325, 0.0137], ["C", 0.9941, 0.3334, 0.014], ["Si", 0.167, 0.6662, 0.0544], ["Si", 0.3343, 0.0005, 0.0545], ["Si", 0.1667, 0.1671, 0.0548], ["Si", 0.3336, 0.5011, 0.0543], ["Si", 0.5009, 0.8345, 0.0534], ["Si", 0.5011, 0.3346, 0.0545], ["Si", 0.6667, 0.6666, 0.0541], ["Si", 0.8339, 0.9997, 0.0543], ["Si", 0.6665, 0.1665, 0.0539], ["Si", 0.8333, 0.5002, 0.0541], ["Si", 0.9995, 0.8328, 0.0545], ["Si", 0.9983, 0.3334, 0.0544], ["C", 0.1667, 0.5, 0.0678], ["C", 0.3333, 0.8333, 0.0678], ["C", 0.1667, 1.0, 0.0678], ["C", 0.3333, 0.3333, 0.0678], ["C", 0.5, 0.6667, 0.0678], ["C", 0.5, 0.1667, 0.0678], ["C", 0.6667, 0.5, 0.0678], ["C", 0.8333, 0.8333, 0.0678], ["C", 0.6667, 1.0, 0.0678], ["C", 0.8333, 0.3333, 0.0678], ["C", 0.0, 0.6667, 0.0678], ["C", 0.0, 0.1667, 0.0678], ["Si", 0.1667, 0.5, 0.1086], ["Si", 0.3333, 0.8333, 0.1086], ["Si", 0.1667, 1.0, 0.1086], ["Si", 0.3333, 0.3333, 0.1086], ["Si", 0.5, 0.6667, 0.1086], ["Si", 0.5, 0.1667, 0.1086], ["Si", 0.6667, 0.5, 0.1086], ["Si", 0.8333, 0.8333, 0.1086], ["Si", 0.6667, 1.0, 0.1086], ["Si", 0.8333, 0.3333, 0.1086], ["Si", 0.0, 0.6667, 0.1086], ["Si", 0.0, 0.1667, 0.1086], ["C", 0.1667, 0.6667, 0.1222], ["C", 0.3333, 0.0, 0.1222], ["C", 0.1667, 0.1667, 0.1222], ["C", 0.3333, 0.5, 0.1222], ["C", 0.5, 0.8333, 0.1222], ["C", 0.5, 0.3333, 0.1222], ["C", 0.6667, 0.6667, 0.1222], ["C", 0.8333, 0.0, 0.1222], ["C", 0.6667, 0.1667, 0.1222], ["C", 0.8333, 0.5, 0.1222], ["C", 0.0, 0.8333, 0.1222], ["C", 0.0, 0.3333, 0.1222], ["Si", 0.1667, 0.6667, 0.1629], ["Si", 0.3333, 0.0, 0.1629], ["Si", 0.1667, 0.1667, 0.1629], ["Si", 0.3333, 0.5, 0.1629], ["Si", 0.5, 0.8333, 0.1629], ["Si", 0.5, 0.3333, 0.1629], ["Si", 0.6667, 0.6667, 0.1629], ["Si", 0.8333, 0.0, 0.1629], ["Si", 0.6667, 0.1667, 0.1629], ["Si", 0.8333, 0.5, 0.1629], ["Si", 0.0, 0.8333, 0.1629], ["Si", 0.0, 0.3333, 0.1629], ["C", 1.0, 0.5, 0.1763], ["C", 0.1667, 0.8333, 0.1763], ["C", 0.0, 0.0, 0.1763], ["C", 0.1667, 0.3333, 0.1763], ["C", 0.3333, 0.6667, 0.1763], ["C", 0.3333, 0.1667, 0.1763], ["C", 0.5, 0.5, 0.1763], ["C", 0.6667, 0.8333, 0.1763], ["C", 0.5, 1.0, 0.1763], ["C", 0.6667, 0.3333, 0.1763], ["C", 0.8333, 0.6667, 0.1763], ["C", 0.8333, 0.1667, 0.1763], ["Si", 1.0, 0.5, 0.2172], ["Si", 0.1667, 0.8333, 0.2172], ["Si", 0.0, 0.0, 0.2172], ["Si", 0.1667, 0.3333, 0.2172], ["Si", 0.3333, 0.6667, 0.2172], ["Si", 0.3333, 0.1667, 0.2172], ["Si", 0.5, 0.5, 0.2172], ["Si", 0.6667, 0.8333, 0.2172], ["Si", 0.5, 1.0, 0.2172], ["Si", 0.6667, 0.3333, 0.2172], ["Si", 0.8333, 0.6667, 0.2172], ["Si", 0.8333, 0.1667, 0.2172], ["C", 0.1667, 0.6667, 0.2308], ["C", 0.3333, 0.0, 0.2308], ["C", 0.1667, 0.1667, 0.2308], ["C", 0.3333, 0.5, 0.2308], ["C", 0.5, 0.8333, 0.2308], ["C", 0.5, 0.3333, 0.2308], ["C", 0.6667, 0.6667, 0.2308], ["C", 0.8333, 0.0, 0.2308], ["C", 0.6667, 0.1667, 0.2308], ["C", 0.8333, 0.5, 0.2308], ["C", 0.0, 0.8333, 0.2308], ["C", 0.0, 0.3333, 0.2308], ["H", 0.1667, 0.6667, 0.2539], ["H", 0.3333, 0.0, 0.2539], ["H", 0.1667, 0.1667, 0.2539], ["H", 0.3333, 0.5, 0.2539], ["H", 0.5, 0.8333, 0.2539], ["H", 0.5, 0.3333, 0.2539], ["H", 0.6667, 0.6667, 0.2539], ["H", 0.8333, 0.0, 0.2539], ["H", 0.6667, 0.1667, 0.2539], ["H", 0.8333, 0.5, 0.2539], ["H", 0.0, 0.8333, 0.2539], ["H", 0.0, 0.3333, 0.2539], ["O", 0.9279, 0.2382, 0.7349], ["La", 0.9674, 0.7368, 0.6572], ["N", 0.4417, 0.9627, 0.86], ["N", 0.6228, 0.1729, 0.9098], ["N", 0.1784, 0.3572, 0.6325], ["O", 0.5286, 0.4692, 0.8441], ["La", 0.0557, 0.794, 0.8622], ["La", 0.2139, 0.9679, 0.7233], ["N", 0.5014, 0.9923, 0.6297], ["O", 0.6947, 0.8325, 0.9635], ["O", 0.6934, 0.3416, 0.6257], ["O", 0.7788, 0.7752, 0.8613], ["N", 0.4139, 0.852, 0.7411], ["N", 0.3057, 0.0765, 0.9159], ["O", 0.2999, 0.9588, 0.6777], ["O", 0.2885, 0.341, 0.8835], ["O", 0.0284, 0.737, 0.7517], ["Ta", 0.1373, 0.9151, 0.9318], ["N", 0.2057, 0.9673, 0.7865], ["La", 0.655, 0.1249, 0.7329], ["O", 0.1466, 0.3413, 0.9676], ["La", 0.9315, 0.0569, 0.8686], ["O", 0.6764, 0.0675, 0.7831], ["O", 0.9938, 0.9791, 0.6285], ["O", 0.0197, 0.9998, 0.9649], ["O", 0.0353, 0.336, 0.8608], ["O", 0.3507, 0.5648, 0.7772], ["La", 0.9345, 0.4955, 0.7319], ["N", 0.6328, 0.6321, 0.798], ["O", 0.4912, 0.5066, 0.9645], ["O", 0.7994, 0.6493, 0.6248], ["Ta", 0.7199, 0.6242, 0.8355], ["La", 0.8773, 0.3132, 0.9276], ["O", 0.9655, 0.8937, 0.9136], ["N", 0.1606, 0.6767, 0.8366], ["Ta", 0.4284, 0.5011, 0.8077], ["O", 0.4333, 0.3836, 0.6814], ["La", 0.951, 0.3562, 0.6578], ["O", 0.8288, 0.1566, 0.6266], ["O", 0.2978, 0.5144, 0.8341], ["N", 0.1678, 0.1797, 0.7262], ["La", 0.6445, 0.8326, 0.7684], ["Ta", 0.5126, 0.2053, 0.9367], ["O", 0.6932, 0.1631, 0.6833], ["Ta", 0.2279, 0.4718, 0.8763], ["La", 0.5018, 0.9146, 0.9111], ["O", 0.4384, 0.1594, 0.7479], ["La", 0.2396, 0.712, 0.7827], ["O", 0.8268, 0.6629, 0.9638], ["O", 0.7351, 0.9571, 0.7195], ["N", 0.0025, 0.5144, 0.9623], ["O", 0.1957, 0.5473, 0.727], ["Ta", 0.5901, 0.0408, 0.8216], ["O", 0.3448, 0.1819, 0.967], ["N", 0.8285, 0.1339, 0.9627], ["La", 0.5348, 0.2305, 0.6604], ["O", 0.3331, 0.6813, 0.9632], ["Ta", 0.9568, 0.0627, 0.719], ["O", 0.725, 0.9217, 0.9096], ["O", 0.3207, 0.6811, 0.6243], ["Ta", 0.3633, 0.7645, 0.848], ["Ta", 0.0015, 0.8534, 0.7798], ["O", 0.5226, 0.3727, 0.9174], ["O", 0.8263, 0.5351, 0.8486], ["N", 0.1462, 0.7637, 0.9117], ["O", 0.7697, 0.125, 0.841], ["O", 0.0282, 0.4708, 0.7824], ["O", 0.9964, 0.9196, 0.6982], ["La", 0.4878, 0.4047, 0.7286], ["N", 0.3535, 0.1876, 0.6286], ["O", 0.689, 0.384, 0.7278], ["O", 0.9187, 0.7617, 0.8147], ["O", 0.1407, 0.0388, 0.8574], ["N", 0.1425, 0.4779, 0.9139], ["Ta", 0.3454, 0.8482, 0.6497], ["N", 0.5123, 0.1728, 0.8162], ["La", 0.1705, 0.1591, 0.6596], ["Ta", 0.3851, 0.6993, 0.7168], ["O", 0.6689, 0.329, 0.9644], ["O", 0.4939, 0.0232, 0.962], ["O", 0.1766, 0.8295, 0.626], ["O", 0.6348, 0.7947, 0.626], ["O", 0.9852, 0.1611, 0.9148], ["La", 0.2675, 0.307, 0.9343], ["N", 0.426, 0.7625, 0.6768], ["O", 0.0017, 0.532, 0.6252], ["N", 0.3422, 0.3109, 0.7902], ["N", 0.9265, 0.9581, 0.7615], ["La", 0.7132, 0.9722, 0.6629], ["N", 0.4819, 0.8278, 0.8123], ["N", 0.3895, 0.6772, 0.883], ["O", 0.1723, 0.8344, 0.9667], ["La", 0.1377, 0.3349, 0.7612], ["Ta", 0.1653, 0.6293, 0.9392], ["La", 0.4224, 0.5457, 0.6468], ["O", 0.5232, 0.6469, 0.7279], ["La", 0.3972, 0.1897, 0.8674], ["O", 0.9695, 0.562, 0.6856], ["Ta", 0.3793, 0.1528, 0.7868], ["La", 0.6669, 0.6275, 0.9304], ["O", 0.9522, 0.1403, 0.6809], ["Ta", 0.8626, 0.0026, 0.9406], ["La", 0.9306, 0.41, 0.8281]]}, "structure_after_r2scan": {"lattice_angstrom": [[9.228, 5.328, 0.0], [-9.228, 5.328, 0.0], [0.0, 0.0, 46.374]], "sites_fractional": [["Si", 0.9986, 0.505, 0.5907], ["Si", 0.1666, 0.8328, 0.5899], ["Si", 0.9968, 0.9946, 0.5933], ["Si", 0.1635, 0.3339, 0.5956], ["Si", 0.3296, 0.672, 0.5888], ["Si", 0.3327, 0.1682, 0.5929], ["Si", 0.5007, 0.4968, 0.5814], ["Si", 0.6585, 0.8253, 0.5915], ["Si", 0.5005, 0.001, 0.5918], ["Si", 0.6734, 0.3347, 0.5911], ["Si", 0.8263, 0.6604, 0.5906], ["Si", 0.8312, 0.1629, 0.5915], ["C", 0.1646, 0.6671, 0.5758], ["C", 0.3334, 0.001, 0.5779], ["C", 0.1632, 0.1666, 0.5794], ["C", 0.3324, 0.5004, 0.579], ["C", 0.4989, 0.8345, 0.5769], ["C", 0.5021, 0.3308, 0.577], ["C", 0.6652, 0.666, 0.5757], ["C", 0.8297, 0.9942, 0.5787], ["C", 0.6662, 0.1653, 0.5776], ["C", 0.8324, 0.5002, 0.5762], ["C", 0.9972, 0.8298, 0.5782], ["C", 0.9992, 0.3343, 0.579], ["Si", 0.166, 0.6672, 0.536], ["Si", 0.3332, 0.0002, 0.5372], ["Si", 0.1648, 0.1661, 0.5381], ["Si", 0.3323, 0.4994, 0.5361], ["Si", 0.5002, 0.8348, 0.5366], ["Si", 0.5008, 0.3321, 0.5359], ["Si", 0.6675, 0.6674, 0.5353], ["Si", 0.8328, 0.9991, 0.5376], ["Si", 0.6666, 0.1662, 0.537], ["Si", 0.8335, 0.4998, 0.5364], ["Si", 0.9999, 0.8328, 0.5372], ["Si", 0.9997, 0.3326, 0.5377], ["C", 0.1667, 0.5, 0.5232], ["C", 0.3333, 0.8333, 0.5232], ["C", 0.1667, 1.0, 0.5232], ["C", 0.3333, 0.3333, 0.5232], ["C", 0.5, 0.6667, 0.5232], ["C", 0.5, 0.1667, 0.5232], ["C", 0.6667, 0.5, 0.5232], ["C", 0.8333, 0.8333, 0.5232], ["C", 0.6667, 1.0, 0.5232], ["C", 0.8333, 0.3333, 0.5232], ["C", 0.0, 0.6667, 0.5232], ["C", 0.0, 0.1667, 0.5232], ["Si", 0.1667, 0.5, 0.4824], ["Si", 0.3333, 0.8333, 0.4824], ["Si", 0.1667, 1.0, 0.4824], ["Si", 0.3333, 0.3333, 0.4824], ["Si", 0.5, 0.6667, 0.4824], ["Si", 0.5, 0.1667, 0.4824], ["Si", 0.6667, 0.5, 0.4824], ["Si", 0.8333, 0.8333, 0.4824], ["Si", 0.6667, 1.0, 0.4824], ["Si", 0.8333, 0.3333, 0.4824], ["Si", 0.0, 0.6667, 0.4824], ["Si", 0.0, 0.1667, 0.4824], ["C", 0.1667, 0.6667, 0.4688], ["C", 0.3333, 0.0, 0.4688], ["C", 0.1667, 0.1667, 0.4688], ["C", 0.3333, 0.5, 0.4688], ["C", 0.5, 0.8333, 0.4688], ["C", 0.5, 0.3333, 0.4688], ["C", 0.6667, 0.6667, 0.4688], ["C", 0.8333, 0.0, 0.4688], ["C", 0.6667, 0.1667, 0.4688], ["C", 0.8333, 0.5, 0.4688], ["C", 0.0, 0.8333, 0.4688], ["C", 0.0, 0.3333, 0.4688], ["Si", 0.1667, 0.6667, 0.428], ["Si", 0.3333, 0.0, 0.428], ["Si", 0.1667, 0.1667, 0.428], ["Si", 0.3333, 0.5, 0.428], ["Si", 0.5, 0.8333, 0.428], ["Si", 0.5, 0.3333, 0.428], ["Si", 0.6667, 0.6667, 0.428], ["Si", 0.8333, 0.0, 0.428], ["Si", 0.6667, 0.1667, 0.428], ["Si", 0.8333, 0.5, 0.428], ["Si", 0.0, 0.8333, 0.428], ["Si", 0.0, 0.3333, 0.428], ["C", 1.0, 0.5, 0.4146], ["C", 0.1667, 0.8333, 0.4146], ["C", 0.0, 0.0, 0.4146], ["C", 0.1667, 0.3333, 0.4146], ["C", 0.3333, 0.6667, 0.4146], ["C", 0.3333, 0.1667, 0.4146], ["C", 0.5, 0.5, 0.4146], ["C", 0.6667, 0.8333, 0.4146], ["C", 0.5, 1.0, 0.4146], ["C", 0.6667, 0.3333, 0.4146], ["C", 0.8333, 0.6667, 0.4146], ["C", 0.8333, 0.1667, 0.4146], ["Si", 1.0, 0.5, 0.3738], ["Si", 0.1667, 0.8333, 0.3738], ["Si", 0.0, 0.0, 0.3738], ["Si", 0.1667, 0.3333, 0.3738], ["Si", 0.3333, 0.6667, 0.3738], ["Si", 0.3333, 0.1667, 0.3738], ["Si", 0.5, 0.5, 0.3738], ["Si", 0.6667, 0.8333, 0.3738], ["Si", 0.5, 1.0, 0.3738], ["Si", 0.6667, 0.3333, 0.3738], ["Si", 0.8333, 0.6667, 0.3738], ["Si", 0.8333, 0.1667, 0.3738], ["C", 0.1667, 0.6667, 0.3602], ["C", 0.3333, 0.0, 0.3602], ["C", 0.1667, 0.1667, 0.3602], ["C", 0.3333, 0.5, 0.3602], ["C", 0.5, 0.8333, 0.3602], ["C", 0.5, 0.3333, 0.3602], ["C", 0.6667, 0.6667, 0.3602], ["C", 0.8333, 0.0, 0.3602], ["C", 0.6667, 0.1667, 0.3602], ["C", 0.8333, 0.5, 0.3602], ["C", 0.0, 0.8333, 0.3602], ["C", 0.0, 0.3333, 0.3602], ["H", 0.1667, 0.6667, 0.3371], ["H", 0.3333, 0.0, 0.3371], ["H", 0.1667, 0.1667, 0.3371], ["H", 0.3333, 0.5, 0.3371], ["H", 0.5, 0.8333, 0.3371], ["H", 0.5, 0.3333, 0.3371], ["H", 0.6667, 0.6667, 0.3371], ["H", 0.8333, 0.0, 0.3371], ["H", 0.6667, 0.1667, 0.3371], ["H", 0.8333, 0.5, 0.3371], ["H", 0.0, 0.8333, 0.3371], ["H", 0.0, 0.3333, 0.3371], ["Si", 0.9983, 0.5005, 0.9994], ["Si", 0.1681, 0.8336, 0.0021], ["Si", 0.0065, 0.0008, 0.0016], ["Si", 0.1622, 0.3358, 0.0018], ["Si", 0.3354, 0.6696, 0.9995], ["Si", 0.336, 0.1702, 0.0018], ["Si", 0.4975, 0.5007, 0.9998], ["Si", 0.6712, 0.8322, 0.9993], ["Si", 0.4992, 0.0043, 0.9978], ["Si", 0.6687, 0.3343, 0.0001], ["Si", 0.8326, 0.6654, 0.9991], ["Si", 0.8323, 0.1619, 0.9997], ["C", 0.168, 0.6663, 0.0137], ["C", 0.3345, 0.0013, 0.014], ["C", 0.1684, 0.1695, 0.0143], ["C", 0.333, 0.5027, 0.0137], ["C", 0.5036, 0.8371, 0.0113], ["C", 0.5031, 0.3367, 0.0138], ["C", 0.6662, 0.6657, 0.0133], ["C", 0.8364, 0.9981, 0.0137], ["C", 0.6666, 0.166, 0.0128], ["C", 0.8334, 0.5008, 0.0133], ["C", 0.0, 0.8317, 0.0138], ["C", 0.9945, 0.3324, 0.014], ["Si", 0.1667, 0.6659, 0.0543], ["Si", 0.3341, 0.0003, 0.0544], ["Si", 0.1668, 0.167, 0.0547], ["Si", 0.3335, 0.5009, 0.0542], ["Si", 0.5008, 0.8343, 0.0534], ["Si", 0.501, 0.3344, 0.0543], ["Si", 0.6665, 0.6663, 0.054], ["Si", 0.8338, 0.9994, 0.0543], ["Si", 0.6665, 0.1663, 0.0538], ["Si", 0.8332, 0.4999, 0.054], ["Si", 0.9994, 0.8326, 0.0545], ["Si", 0.9981, 0.3331, 0.0543], ["C", 0.1667, 0.5, 0.0678], ["C", 0.3333, 0.8333, 0.0678], ["C", 0.1667, 1.0, 0.0678], ["C", 0.3333, 0.3333, 0.0678], ["C", 0.5, 0.6667, 0.0678], ["C", 0.5, 0.1667, 0.0678], ["C", 0.6667, 0.5, 0.0678], ["C", 0.8333, 0.8333, 0.0678], ["C", 0.6667, 1.0, 0.0678], ["C", 0.8333, 0.3333, 0.0678], ["C", 0.0, 0.6667, 0.0678], ["C", 0.0, 0.1667, 0.0678], ["Si", 0.1667, 0.5, 0.1086], ["Si", 0.3333, 0.8333, 0.1086], ["Si", 0.1667, 1.0, 0.1086], ["Si", 0.3333, 0.3333, 0.1086], ["Si", 0.5, 0.6667, 0.1086], ["Si", 0.5, 0.1667, 0.1086], ["Si", 0.6667, 0.5, 0.1086], ["Si", 0.8333, 0.8333, 0.1086], ["Si", 0.6667, 1.0, 0.1086], ["Si", 0.8333, 0.3333, 0.1086], ["Si", 0.0, 0.6667, 0.1086], ["Si", 0.0, 0.1667, 0.1086], ["C", 0.1667, 0.6667, 0.1222], ["C", 0.3333, 0.0, 0.1222], ["C", 0.1667, 0.1667, 0.1222], ["C", 0.3333, 0.5, 0.1222], ["C", 0.5, 0.8333, 0.1222], ["C", 0.5, 0.3333, 0.1222], ["C", 0.6667, 0.6667, 0.1222], ["C", 0.8333, 0.0, 0.1222], ["C", 0.6667, 0.1667, 0.1222], ["C", 0.8333, 0.5, 0.1222], ["C", 0.0, 0.8333, 0.1222], ["C", 0.0, 0.3333, 0.1222], ["Si", 0.1667, 0.6667, 0.1629], ["Si", 0.3333, 0.0, 0.1629], ["Si", 0.1667, 0.1667, 0.1629], ["Si", 0.3333, 0.5, 0.1629], ["Si", 0.5, 0.8333, 0.1629], ["Si", 0.5, 0.3333, 0.1629], ["Si", 0.6667, 0.6667, 0.1629], ["Si", 0.8333, 0.0, 0.1629], ["Si", 0.6667, 0.1667, 0.1629], ["Si", 0.8333, 0.5, 0.1629], ["Si", 0.0, 0.8333, 0.1629], ["Si", 0.0, 0.3333, 0.1629], ["C", 1.0, 0.5, 0.1763], ["C", 0.1667, 0.8333, 0.1763], ["C", 0.0, 0.0, 0.1763], ["C", 0.1667, 0.3333, 0.1763], ["C", 0.3333, 0.6667, 0.1763], ["C", 0.3333, 0.1667, 0.1763], ["C", 0.5, 0.5, 0.1763], ["C", 0.6667, 0.8333, 0.1763], ["C", 0.5, 1.0, 0.1763], ["C", 0.6667, 0.3333, 0.1763], ["C", 0.8333, 0.6667, 0.1763], ["C", 0.8333, 0.1667, 0.1763], ["Si", 1.0, 0.5, 0.2172], ["Si", 0.1667, 0.8333, 0.2172], ["Si", 0.0, 0.0, 0.2172], ["Si", 0.1667, 0.3333, 0.2172], ["Si", 0.3333, 0.6667, 0.2172], ["Si", 0.3333, 0.1667, 0.2172], ["Si", 0.5, 0.5, 0.2172], ["Si", 0.6667, 0.8333, 0.2172], ["Si", 0.5, 1.0, 0.2172], ["Si", 0.6667, 0.3333, 0.2172], ["Si", 0.8333, 0.6667, 0.2172], ["Si", 0.8333, 0.1667, 0.2172], ["C", 0.1667, 0.6667, 0.2308], ["C", 0.3333, 0.0, 0.2308], ["C", 0.1667, 0.1667, 0.2308], ["C", 0.3333, 0.5, 0.2308], ["C", 0.5, 0.8333, 0.2308], ["C", 0.5, 0.3333, 0.2308], ["C", 0.6667, 0.6667, 0.2308], ["C", 0.8333, 0.0, 0.2308], ["C", 0.6667, 0.1667, 0.2308], ["C", 0.8333, 0.5, 0.2308], ["C", 0.0, 0.8333, 0.2308], ["C", 0.0, 0.3333, 0.2308], ["H", 0.1667, 0.6667, 0.2539], ["H", 0.3333, 0.0, 0.2539], ["H", 0.1667, 0.1667, 0.2539], ["H", 0.3333, 0.5, 0.2539], ["H", 0.5, 0.8333, 0.2539], ["H", 0.5, 0.3333, 0.2539], ["H", 0.6667, 0.6667, 0.2539], ["H", 0.8333, 0.0, 0.2539], ["H", 0.6667, 0.1667, 0.2539], ["H", 0.8333, 0.5, 0.2539], ["H", 0.0, 0.8333, 0.2539], ["H", 0.0, 0.3333, 0.2539], ["O", 0.9236, 0.2272, 0.7354], ["La", 0.9677, 0.7387, 0.6575], ["N", 0.4427, 0.9581, 0.8598], ["N", 0.6231, 0.1672, 0.9098], ["N", 0.1803, 0.3595, 0.6325], ["O", 0.5272, 0.4601, 0.8433], ["La", 0.0575, 0.7896, 0.8627], ["La", 0.2028, 0.9618, 0.7232], ["N", 0.4988, 0.9899, 0.6299], ["O", 0.692, 0.8312, 0.9635], ["O", 0.6915, 0.34, 0.6258], ["O", 0.7787, 0.7651, 0.8624], ["N", 0.4132, 0.8443, 0.7412], ["N", 0.3069, 0.0682, 0.9159], ["O", 0.2933, 0.9527, 0.6777], ["O", 0.2905, 0.3373, 0.8838], ["O", 0.0219, 0.7267, 0.7521], ["Ta", 0.1362, 0.9097, 0.9319], ["N", 0.1999, 0.9609, 0.7853], ["La", 0.6482, 0.1162, 0.7328], ["O", 0.148, 0.3402, 0.9676], ["La", 0.9271, 0.0476, 0.8699], ["O", 0.6715, 0.0599, 0.7826], ["O", 0.9939, 0.9789, 0.6285], ["O", 0.0188, 0.9978, 0.9651], ["O", 0.036, 0.3314, 0.8614], ["O", 0.3569, 0.5657, 0.7767], ["La", 0.9328, 0.4894, 0.7322], ["N", 0.6338, 0.6287, 0.7983], ["O", 0.4884, 0.5035, 0.9644], ["O", 0.7971, 0.6487, 0.625], ["Ta", 0.7205, 0.6172, 0.8359], ["La", 0.8764, 0.3102, 0.9276], ["O", 0.9675, 0.8927, 0.9133], ["N", 0.1635, 0.6725, 0.8367], ["Ta", 0.4291, 0.4954, 0.8076], ["O", 0.4333, 0.3827, 0.6809], ["La", 0.9465, 0.3543, 0.6579], ["O", 0.828, 0.1554, 0.6265], ["O", 0.2977, 0.5077, 0.8338], ["N", 0.1657, 0.173, 0.725], ["La", 0.6378, 0.8221, 0.7684], ["Ta", 0.5125, 0.1996, 0.9367], ["O", 0.6941, 0.1647, 0.6828], ["Ta", 0.2293, 0.4676, 0.8766], ["La", 0.5022, 0.9074, 0.9126], ["O", 0.4321, 0.1488, 0.7469], ["La", 0.2385, 0.7094, 0.7826], ["O", 0.8283, 0.6641, 0.964], ["O", 0.7296, 0.9504, 0.7177], ["N", 0.0002, 0.5086, 0.9622], ["O", 0.1951, 0.5373, 0.7255], ["Ta", 0.5886, 0.0357, 0.8213], ["O", 0.3428, 0.1778, 0.9668], ["N", 0.8285, 0.1326, 0.9629], ["La", 0.5314, 0.2262, 0.66], ["O", 0.3344, 0.6819, 0.9632], ["Ta", 0.9502, 0.0577, 0.7192], ["O", 0.727, 0.9196, 0.9095], ["O", 0.3198, 0.6807, 0.624], ["Ta", 0.366, 0.7609, 0.8481], ["Ta", 0.9953, 0.8443, 0.7798], ["O", 0.5221, 0.3663, 0.9174], ["O", 0.8258, 0.5257, 0.8481], ["N", 0.1415, 0.7545, 0.9119], ["O", 0.7693, 0.119, 0.8402], ["O", 0.0315, 0.4669, 0.7818], ["O", 0.9857, 0.9119, 0.6974], ["La", 0.488, 0.399, 0.7287], ["N", 0.3527, 0.1885, 0.6284], ["O", 0.6867, 0.3754, 0.7285], ["O", 0.9172, 0.7566, 0.8154], ["O", 0.1377, 0.0325, 0.8572], ["N", 0.1451, 0.475, 0.914], ["Ta", 0.342, 0.845, 0.6495], ["N", 0.5073, 0.1648, 0.815], ["La", 0.1682, 0.1598, 0.6598], ["Ta", 0.3841, 0.6924, 0.7168], ["O", 0.6685, 0.3267, 0.9643], ["O", 0.4926, 0.0208, 0.9623], ["O", 0.1749, 0.8278, 0.6259], ["O", 0.6305, 0.7884, 0.6259], ["O", 0.9845, 0.1571, 0.9153], ["La", 0.2648, 0.3, 0.9345], ["N", 0.4199, 0.7551, 0.6766], ["O", 0.0005, 0.5291, 0.6252], ["N", 0.3448, 0.3089, 0.7882], ["N", 0.921, 0.9479, 0.7604], ["La", 0.7118, 0.9707, 0.6628], ["N", 0.4832, 0.8232, 0.8124], ["N", 0.3932, 0.6732, 0.8827], ["O", 0.1715, 0.8307, 0.9667], ["La", 0.1429, 0.3345, 0.7602], ["Ta", 0.164, 0.6232, 0.9396], ["La", 0.4206, 0.5485, 0.6473], ["O", 0.5235, 0.6402, 0.7267], ["La", 0.3955, 0.1828, 0.8672], ["O", 0.9672, 0.5614, 0.6859], ["Ta", 0.3746, 0.1466, 0.7858], ["La", 0.6649, 0.6222, 0.9309], ["O", 0.9514, 0.1392, 0.6808], ["Ta", 0.8624, 0.0011, 0.9414], ["La", 0.9347, 0.404, 0.828]]}, "definitions": "The barrier for holes is the channel's valence edge less the insulator's, and that for electrons is the insulator's conduction edge less the channel's. By our own rule, the glass's valence edge passes over one filled level for every 20 anions, which in oxides usually puts it 0.2 to 0.7 eV under the highest, and with nitrogen can put it further. Its conduction edge passes over up to as many empty levels that are spread over fewer than ten atoms.", "run_times": ["r²SCAN and HSE06 on the channel's crystal (8 atoms): 8 s on 16 vCPUs (Intel Xeon).", "melt, quench and vibrations of the glass with PET-MAD, 6 runs (93 atoms): 673 to 1,514 s each on 4 vCPUs (AMD EPYC, Intel Xeon).", "r²SCAN relaxation of the glass in the DFT code, 6 runs (93 atoms): 233 to 948 s each on 16 vCPUs (Intel Xeon).", "levels of the glass in the DFT code, once with HSE06 and twice with dielectric-dependent PBE0, 6 runs (93 atoms): 423 to 927 s each on 16 vCPUs (Intel Xeon).", "melt and quench of the insulator on the channel with PET-MAD, 10 runs (271 atoms): 993 to 2,870 s each on 16 vCPUs (AMD EPYC).", "r²SCAN relaxation of the stack in the DFT code, 10 runs (367 atoms): 257 to 875 s each on 16 vCPUs (Intel Xeon)."]}